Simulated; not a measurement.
{"formula": "Cs3Sr2PbBr9", "space_group": "P-3m1", "property": "effective masses", "method": {"name": "r²SCAN+rVV10 without spin–orbit coupling or phonons, as the bare bands' conductivity masses, averaged over each edge's carriers at 300 K", "program": "The DFT code and BoltzTraP2 26.3.1"}, "notes": ["A carrier's mass is the harmonic mean over directions.", "The distance to the next band is the least at one k-point, among the states within 0.1 eV of the edge.", "Spin–orbit coupling on its heavy atoms can change the masses markedly.", "The remaining notes are on the crystal's structure and ground state.", "Without spin–orbit coupling, the gap in r²SCAN+rVV10 of a halide of Tl or Pb is typically about 10% too narrow.", "With spin–orbit coupling a gap in r²SCAN+rVV10 is usually too narrow, so it needn't be nearer the real one than the gap without."], "caution": "Some of these results are doubtful; see the notes after them.", "structure": {"cell": {"a": 8.356, "c": 10.234}, "sites": [["Cs", "1a", 0, 0, 0], ["Cs", "2d", "1/3", "2/3", 0.3385], ["Sr", "2d", "1/3", "2/3", 0.8341], ["Pb", "1b", 0, 0, 0.5], ["Br", "3e", 0.5, 0, 0], ["Br", "6i", 0.1669, 0.8331, 0.666]], "relaxed_in": "r²SCAN+rVV10", "starting_structure": "a calculated one from the Alexandria database"}, "values": {"electron_mass_mₑ": 0.68, "electron_masses_by_direction_mₑ": {"in the ab plane": 0.5, "along c": 2.3}, "electron_density_of_states_mass_mₑ": 0.76, "effective_density_of_conduction_states_at_300_K_per_cm3": 1.6e+19, "conduction_bottom_at": "A", "distance_to_the_next_conduction_band_eV": 0.18, "hole_mass_mₑ": 5.2, "hole_masses_by_direction_mₑ": {"in the ab plane": 4.2, "along c": 9.3}, "hole_density_of_states_mass_mₑ": 7.6, "effective_density_of_valence_states_at_300_K_per_cm3": 5.2e+20, "valence_top_at": "H", "distance_to_the_next_valence_band_eV": 0.35}, "ground_state": {"method": "r²SCAN+rVV10", "program": "dft", "energy_above_hull_meV_per_atom": 48, "magnetic_order": "none"}, "notes_on_the_results": {"on_the_method": {"known_error": "We have no test on bands as narrow as its holes', whose masses depend strongly on the functional, and whose real carriers often hop as small polarons."}}, "run_times": {"this_property": ["r²SCAN+rVV10 single point with band energies, 5 runs (15 atoms, 18 k-points): from 8 s (bands at 17 k-points) to 61 s (bands at 320 k-points) on 16 vCPUs (Intel Xeon), summing to 2.8 min.", "r²SCAN+rVV10 single point with band energies (15 atoms, 18 k-points, bands at 4 k-points): 12 s on 4 vCPUs (Intel Xeon).", "BoltzTraP2, band interpolation and Boltzmann transport (15 atoms, 8 bands, 221 irreducible k-points): 7 s on 4 vCPUs (Intel Xeon).", "Together these used 46 vCPU-minutes."]}}